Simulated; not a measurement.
{"formula": "PdAsS", "space_group": "Pbcn", "property": "effective masses", "method": {"name": "r²SCAN+rVV10 without spin–orbit coupling or phonons, as the bare bands' conductivity masses, averaged over each edge's carriers at 300 K", "program": "The DFT code and BoltzTraP2 26.3.1"}, "notes": ["The layers lie in the bc plane.", "A carrier's mass is the harmonic mean over directions.", "The distance to the next band is the least at one k-point, among the states within 0.1 eV of the edge.", "Coordinates of k are in the reciprocal axes of the conventional cell."], "caution": "Some of these results are doubtful; see the notes after them.", "values": {"electron_mass_mₑ": 1.8, "electron_masses_by_direction_mₑ": {"along c": 1.1, "along b": 1.9, "along a": 3.8}, "electron_mass_within_layers_mₑ": 1.4, "electron_density_of_states_mass_mₑ": 2.7, "effective_density_of_conduction_states_at_300_K_per_cm3": 1.1e+20, "conduction_bottom_at": "Γ", "distance_to_the_next_conduction_band_eV": 0.0, "hole_mass_mₑ": 1.5, "hole_masses_by_direction_mₑ": {"along a": 0.98, "along b": 1.7, "along c": 3.1}, "hole_mass_within_layers_mₑ": 2.2, "hole_density_of_states_mass_mₑ": 4.2, "effective_density_of_valence_states_at_300_K_per_cm3": 2.1e+20, "valence_top_at": "near k = (0.41, 0.5, 0.12)", "distance_to_the_next_valence_band_eV": 0.0}, "structure": {"cell": {"a": 13.725, "b": 5.842, "c": 5.89}, "sites": [["Pd", "8d", 0.1169, 0.2404, 0.1662], ["As", "8d", 0.0875, 0.3731, 0.7878], ["S", "8d", 0.1563, 0.1287, 0.5388]], "relaxed_in": "r²SCAN+rVV10", "starting_structure": "a guess, made by putting other elements into another crystal's structure, and relaxing or resizing it with learned potentials"}, "ground_state": {"method": "r²SCAN+rVV10", "program": "dft", "energy_above_hull_meV_per_atom": 50, "magnetic_order": "none"}, "notes_on_the_results": {"notes": ["The gap of these bands, 0.81 eV, is well under HSE06's with spin–orbit coupling, 1.46, so their edges may be other states than the real ones, or have other shapes.", "The remaining notes are on the crystal's structure and ground state.", "The crystal lies 50 meV per atom above another structure of this formula, a measured one (COD 9012262) in space group P2_13.", "At its size, the gap in r²SCAN+rVV10 is typically 20 to 40% too narrow, by our tests, and can be under half the real one."], "on_the_method": {"known_error": "These bands' gap is far from HSE06's, which our tests don't cover, and a light band's mass can then be off by a factor of two or more."}}, "run_times": {"this_property": ["r²SCAN+rVV10 single point with band energies, 7 runs (24 atoms, 60 k-points): from 16 s (bands at 2 k-points) to 1.9 min (bands at 320 k-points) on 16 vCPUs (Intel Xeon), summing to 7.5 min.", "BoltzTraP2, band interpolation and Boltzmann transport (24 atoms, 12 bands, 668 irreducible k-points): 13 s on 4 vCPUs (AMD EPYC).", "Together these used 2.0 vCPU-hours."]}}